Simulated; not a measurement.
{"series": "Ions by the loss of CO from M(C2H4)(CO), in the gas", "what_changes": "the central atom, M", "about": "These values are gathered from the members' own records, and the series may have further members that aren't given here. A pair of members is compared in the methods that have both. The methods disagree on it if two put it in opposite orders, each by more than any stated margin, and it's otherwise too close to tell if one is within that margin. Signs are counted likewise. A percentage is null where the mean size is within the margin. Agreement between methods doesn't show that they're right.", "quantities": [{"quantity": "the threshold at 0 K of dissociative ionisation, in eV", "methods_and_checks": ["A threshold is the least energy that an electron has to bring for the parts at rest, with no barrier or resonance calculated, and a negative one means that the step gives out energy. Single points in PySCF, in a triple-zeta basis with diffuse functions (quadruple zeta for CCSD(T)), on ωB97X-D3(BJ) structures, with a shared spin–orbit shift and, unless the value is vertical, zero-point energy. A member may never have been made. Each ion has the lowest form that any start reached. Other isomers weren't searched for, and may lie lower. The check that follows covers only the members that are marked as within it. On 16 measured thresholds of dissociative ionisation (of halomethanes, three hydrides and three carbonyls), ωB97M-V is off by a mean of 0.25 eV (2.1%), which passes the limit of 3% that was set beforehand, as do its trends."], "members": [{"member": "e⁻ + Mo(C2H4)(CO) → Mo(C2H4)⁺ + CO + 2 e⁻", "note": "The methods disagree on the spin of Mo(C2H4)(CO): the singlet is lower in B2GP-PLYP-D3(BJ), by up to 0.19 eV. The relaxed Mo(C2H4)(CO) is taken as the quintet in every method.", "ωB97M-V": 7.34, "PBE0-D3(BJ)": 7.88, "r²SCAN-D4": 8.14, "B2GP-PLYP-D3(BJ)": 7.63, "CCSD(T)": 7.55}, {"member": "e⁻ + Ru(C2H4)(CO) → Ru(C2H4)⁺ + CO + 2 e⁻", "note": "ωB97M-V is 0.54 eV from CCSD(T) for this value, so the main value is unsure. CCSD(T) is unsure, since its triples move it by 0.85 eV for this value. Its own record has more doubts.", "ωB97M-V": 8.38, "PBE0-D3(BJ)": 8.84, "r²SCAN-D4": 9.23, "B2GP-PLYP-D3(BJ)": 9.15, "CCSD(T)": 8.92}, {"member": "e⁻ + Rh(C2H4)(CO) → Rh(C2H4)⁺ + CO + 2 e⁻", "ωB97M-V": 8.56, "PBE0-D3(BJ)": 8.97, "r²SCAN-D4": 9.29, "B2GP-PLYP-D3(BJ)": 9.06, "CCSD(T)": 8.89}, {"member": "e⁻ + Ir(C2H4)(CO) → Ir(C2H4)⁺ + CO + 2 e⁻", "ωB97M-V": 9.7, "PBE0-D3(BJ)": 10.01, "r²SCAN-D4": 10.27, "B2GP-PLYP-D3(BJ)": 10.12, "CCSD(T)": 9.9}, {"member": "e⁻ + Ni(C2H4)(CO) → Ni(C2H4)⁺ + CO + 2 e⁻", "note": "ωB97M-V is 0.82 eV from CCSD(T) for this value, so the main value is unsure. CCSD(T) is unsure, since its triples move it by 1.28 eV for this value.", "ωB97M-V": 8.22, "PBE0-D3(BJ)": 8.58, "r²SCAN-D4": 9.52, "B2GP-PLYP-D3(BJ)": 10.03, "CCSD(T)": 9.04}], "agreement": {"margin": 0.05, "all methods": {"on_each_member's_sign": {"agree": 5, "disagree": 0}, "on_each_pair's_order": {"agree": 7, "disagree": 3}}, "PBE0-D3(BJ) against ωB97M-V": {"on_each_member's_sign": {"agree": 5, "disagree": 0}, "on_each_pair's_order": {"agree": 10, "disagree": 0}, "mean_difference": 0.416, "mean_absolute_difference_as_percent_of_the_mean_size": 4.9, "mean_absolute_difference_in_changes_between_members_as_percent_of_their_mean_size": 11.1}, "r²SCAN-D4 against ωB97M-V": {"on_each_member's_sign": {"agree": 5, "disagree": 0}, "on_each_pair's_order": {"agree": 8, "disagree": 2}, "mean_difference": 0.85, "mean_absolute_difference_as_percent_of_the_mean_size": 10.1, "mean_absolute_difference_in_changes_between_members_as_percent_of_their_mean_size": 31.2}, "B2GP-PLYP-D3(BJ) against ωB97M-V": {"on_each_member's_sign": {"agree": 5, "disagree": 0}, "on_each_pair's_order": {"agree": 7, "disagree": 3}, "mean_difference": 0.758, "mean_absolute_difference_as_percent_of_the_mean_size": 9.0, "mean_absolute_difference_in_changes_between_members_as_percent_of_their_mean_size": 67.0}, "CCSD(T) against ωB97M-V": {"on_each_member's_sign": {"agree": 5, "disagree": 0}, "on_each_pair's_order": {"agree": 7, "disagree": 2, "too_close_to_tell": 1}, "mean_difference": 0.42, "mean_absolute_difference_as_percent_of_the_mean_size": 5.0, "mean_absolute_difference_in_changes_between_members_as_percent_of_their_mean_size": 31.0}}}, {"quantity": "the threshold at 0 K of dissociative attachment, with the electron on what remains, in eV", "methods_and_checks": ["A threshold is the least energy that an electron has to bring for the parts at rest, with no barrier or resonance calculated, and a negative one means that the step gives out energy. Single points in PySCF, in a triple-zeta basis with diffuse functions (quadruple zeta for CCSD(T)), on ωB97X-D3(BJ) structures, with a shared spin–orbit shift and, unless the value is vertical, zero-point energy. A member may never have been made. Each ion has the lowest form that any start reached. Other isomers weren't searched for, and may lie lower. Thresholds of attachment aren't checked against measurements."], "members": [{"member": "e⁻ + Mo(C2H4)(CO) → Mo(C2H4)⁻ + CO", "note": "The methods disagree on the spin of Mo(C2H4)(CO): the singlet is lower in B2GP-PLYP-D3(BJ), by up to 0.19 eV. The relaxed Mo(C2H4)(CO) is taken as the quintet in every method. The methods disagree on the spin of Mo(C2H4)⁻: the sextet is lower in PBE0-D3(BJ) and r²SCAN-D4, by up to 0.07 eV. The relaxed Mo(C2H4)⁻ is taken as the quartet in every method. Its own record has more doubts.", "ωB97M-V": 0.53, "PBE0-D3(BJ)": 0.95, "r²SCAN-D4": 1.05, "B2GP-PLYP-D3(BJ)": 0.78, "CCSD(T)": 0.5}, {"member": "e⁻ + Ru(C2H4)(CO) → Ru(C2H4)⁻ + CO", "note": "The triplet of Ru(C2H4)(CO) lies too close to its singlet to be sure of its spin. In ωB97M-V, Ru(C2H4)⁻ is a mixture of spins (⟨S²⟩ is 1.46, against 0.75 for a pure doublet), and no energy is corrected for that.", "ωB97M-V": 1.27, "PBE0-D3(BJ)": 1.61, "r²SCAN-D4": 1.75, "B2GP-PLYP-D3(BJ)": 1.97, "CCSD(T)": 1.54}, {"member": "e⁻ + Rh(C2H4)(CO) → Rh(C2H4)⁻ + CO", "note": "In ωB97M-V, Rh(C2H4)⁻ is a mixture of spins (⟨S²⟩ is 0.53, against 0.00 for a pure singlet), and no energy is corrected for that.", "ωB97M-V": 1.24, "PBE0-D3(BJ)": 1.41, "r²SCAN-D4": 1.46, "B2GP-PLYP-D3(BJ)": 1.58, "CCSD(T)": 1.15}, {"member": "e⁻ + Ir(C2H4)(CO) → Ir(C2H4)⁻ + CO", "note": "ωB97M-V is 0.40 eV from CCSD(T) for this value, so the main value is unsure. The triplet of Ir(C2H4)⁻ lies too close to its singlet to be sure of its spin. Its own record has more doubts.", "ωB97M-V": 1.77, "PBE0-D3(BJ)": 1.89, "r²SCAN-D4": 1.95, "B2GP-PLYP-D3(BJ)": 2.02, "CCSD(T)": 1.37}, {"member": "e⁻ + Ni(C2H4)(CO) → Ni(C2H4)⁻ + CO", "ωB97M-V": 1.67, "PBE0-D3(BJ)": 1.78, "r²SCAN-D4": 2.06, "B2GP-PLYP-D3(BJ)": 2.64, "CCSD(T)": 1.76}], "agreement": {"margin": 0.05, "all methods": {"on_each_member's_sign": {"agree": 5, "disagree": 0}, "on_each_pair's_order": {"agree": 7, "disagree": 2, "too_close_to_tell": 1}}, "PBE0-D3(BJ) against ωB97M-V": {"on_each_member's_sign": {"agree": 5, "disagree": 0}, "on_each_pair's_order": {"agree": 9, "disagree": 0, "too_close_to_tell": 1}, "mean_difference": 0.232, "mean_absolute_difference_as_percent_of_the_mean_size": 17.9, "mean_absolute_difference_in_changes_between_members_as_percent_of_their_mean_size": 28.9}, "r²SCAN-D4 against ωB97M-V": {"on_each_member's_sign": {"agree": 5, "disagree": 0}, "on_each_pair's_order": {"agree": 8, "disagree": 1, "too_close_to_tell": 1}, "mean_difference": 0.358, "mean_absolute_difference_as_percent_of_the_mean_size": 27.6, "mean_absolute_difference_in_changes_between_members_as_percent_of_their_mean_size": 32.3}, "B2GP-PLYP-D3(BJ) against ωB97M-V": {"on_each_member's_sign": {"agree": 5, "disagree": 0}, "on_each_pair's_order": {"agree": 7, "disagree": 1, "too_close_to_tell": 2}, "mean_difference": 0.502, "mean_absolute_difference_as_percent_of_the_mean_size": 38.7, "mean_absolute_difference_in_changes_between_members_as_percent_of_their_mean_size": 64.9}, "CCSD(T) against ωB97M-V": {"on_each_member's_sign": {"agree": 5, "disagree": 0}, "on_each_pair's_order": {"agree": 7, "disagree": 2, "too_close_to_tell": 1}, "mean_difference": -0.032, "mean_absolute_difference_as_percent_of_the_mean_size": 13.6, "mean_absolute_difference_in_changes_between_members_as_percent_of_their_mean_size": 52.2}}}]}